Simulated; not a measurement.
{"formula": "GaTaBr6", "space_group": "C2/m", "property": "orbital make-up of the electronic states", "method": {"name": "r²SCAN+rVV10, with Löwdin's projections of the states", "program": "our DFT code", "known_error": "In our tests on 61 crystals, our DFT code and VASP agreed within 0.05 eV on a centre and 1 point on a share nine times in ten, but another choice of orbitals often changes a share by 10 to 60% of itself, and typically moves a centre by 0.1 eV, or by 0.3 for an early metal's d and 0.7 for a metal's p."}, "notes": ["Our DFT code projects the states on free atoms' orbitals, made orthogonal by Löwdin's method, and our own script averages over energy, so counts and shares are approximate.", "A shell's centre is the mean energy of the middle 80% of its filled states, over all its element's atoms, and its marks are the means around their 10% and 90% points. Its count includes its share of the bonds, so a formally empty shell has one too.", "Energies are from the valence-band top, and states are counted down to −17 eV. A shell may have gaps between its marks, so its centre is a mean and needn't be a level. Weight in a distant band can pull a mark far out, and the centre too.", "The shares of the highest filled and the lowest empty state are means over any states that are degenerate with them. Those within 0.3 eV can differ, since a flatter band nearby can outweigh that state.", "The rest of the states lies in shells that aren't named, such as most elements' outer s, or in no orbital, as between the atoms. Most metals' empty p shells aren't projected on, so their neighbours' counts and shares take in part of that weight.", "These states are calculated without spin–orbit coupling, which would split Br 4p and Ta 5d."], "caution": "The crystal's structure or ground state is in some doubt; see the notes after the results.", "structure": {"cell": {"a": 6.946, "b": 11.088, "c": 6.785, "beta": 107.55}, "sites": [["Ga", "2a", 0, 0, 0], ["Ta", "2d", 0, 0.5, 0.5], ["Br", "4i", 0.2623, 0, 0.7144], ["Br", "8j", 0.2108, 0.3392, 0.731]], "relaxed_in": "r²SCAN+rVV10", "starting_structure": "a calculated one from the Alexandria database"}, "values": {"filled_shells": {"Ga 4s": {"electrons_per_atom": 1.9, "centre_eV": -3.65, "lower_mark_eV": -6.4, "upper_mark_eV": -0.4}, "Ga 4p": {"electrons_per_atom": 1.0, "centre_eV": null, "lower_mark_eV": null, "upper_mark_eV": -2.3}, "Ta 5d": {"electrons_per_atom": 3.4, "centre_eV": null, "lower_mark_eV": null, "upper_mark_eV": -2.0}, "Br 4p": {"electrons_per_atom": 5.2, "centre_eV": -3.11, "lower_mark_eV": -5.0, "upper_mark_eV": -1.7}}, "shares_within_0.3_eV_of_the_valence_band_top_percent": {"Br 4p": 53, "Ga 4s": 39, "Ta 5d": 5, "Ga 4p": 1, "the rest": 2}, "shares_within_0.3_eV_of_the_conduction_band_bottom_percent": {"Ta 5d": 71, "Br 4p": 22, "Ga 4p": 3, "Ga 4s": 1, "the rest": 3}, "shares_of_the_highest_filled_state_percent": {"Br 4p": 56, "Ga 4s": 42, "the rest": 2}, "shares_of_the_lowest_empty_state_percent": {"Ta 5d": 77, "Br 4p": 14, "Ga 4p": 7, "the rest": 2}}, "ground_state": {"method": "r²SCAN+rVV10", "program": "our DFT code", "energy_above_hull_meV_per_atom": 73, "magnetic_order": "none"}, "notes_on_the_results": {"notes": ["Part of Ga 4p lies far down, among the s bands, which pull its lower mark down to −15.5 eV, and can pull its centre too, which comes out at −6.28 eV, so neither is given as a value.", "Part of Ta 5d lies far down, among the s bands, which pull its lower mark down to −10.8 eV, and can pull its centre too, which comes out at −4.38 eV, so neither is given as a value.", "The remaining notes are on the crystal's structure and ground state.", "At its size, the gap in r²SCAN+rVV10 is typically 20 to 40% too narrow, by our tests, and can be under half the real one."]}, "run_times": {"this_property": ["Our DFT code, r²SCAN+rVV10 single point with density of states (8 atoms, 100 k-points, 900-point k-mesh for the density of states): 11 s on 16 vCPUs (AMD EPYC)."]}}